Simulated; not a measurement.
{"formula": "In2AlF9", "space_group": "P321", "property": "Seebeck coefficient against doping and temperature", "of": {"carriers": "electrons"}, "method": {"name": "Boltzmann equation at a constant relaxation time, on HSE06's bands with spin–orbit coupling, as our own script fitted them to its levels and r²SCAN's", "program": "The DFT code and BoltzTraP2 26.3.1", "known_error": "In our only tests with gaps over 1 eV in r²SCAN, on three oxides and TiCoSb, whose gaps reach 2.2 eV, it fell short of all 14 measured coefficients, typically by a third."}, "notes": ["BoltzTraP2 interpolated the bands from 125 k-points that symmetry leaves distinct, and misses further points near the edges by about 1 meV.", "Each mass is that of one parabolic band with as many electrons and the same conductivity or Seebeck coefficient.", "The values without an axis are for grains of all orientations side by side.", "While one sign of carrier conducts, the coefficient depends on how the relaxation time changes with energy, and not on its length. The second set of values has scattering in proportion to the density of states, which in doped crystals missed measurements by more, nearly always falling short, and sometimes had the wrong sign.", "The highest power factor is sought among the dopings of 10¹⁷ to 10²¹ per cm³ that give the coefficient the carriers' own sign, and leave the Fermi level within 0.5 eV of the gap.", "Doping only moves the Fermi level in the static crystal's bands, which is crude at 10²¹ per cm³. Phonon drag and polarons are left out, and whether the crystal can be so doped or so heated isn't calculated.", "The remaining notes are on the crystal's structure and ground state.", "The gap of a halide in r²SCAN is typically 25 to 35% too narrow, by our tests."], "caution": "Some of these results are doubtful; see the notes after them.", "values": {"net_doping_per_cm3": [1e+18, 1e+19, 1e+20, 1e+21], "seebeck_coefficient_microvolt_per_K": {"300 K": [-408, -217, -71, null], "600 K": [-498, -302, -127, null], "900 K": [-551, -354, -170, null]}, "seebeck_coefficient_with_scattering_by_density_of_states_microvolt_per_K": {"300 K": [-359, -174, -47, null], "600 K": [-450, -256, -91, null], "900 K": [-502, -306, -127, null]}, "seebeck_coefficient_by_axis_microvolt_per_K": {"a": {"300 K": [-408, -217, -71, null], "600 K": [-499, -303, -128, null], "900 K": [-552, -356, -171, null]}, "c": {"300 K": [-408, -216, -70, null], "600 K": [-497, -301, -126, null], "900 K": [-549, -352, -167, null]}}, "conductivity_over_relaxation_time_1e18_per_ohm_m_s": {"300 K": [0.054, 0.54, 5.2, null], "600 K": [0.053, 0.53, 5.1, null], "900 K": [0.052, 0.51, 5.0, null]}, "conductivity_over_relaxation_time_by_axis_1e18_per_ohm_m_s": {"a": {"300 K": [0.055, 0.55, 5.3, null], "600 K": [0.054, 0.54, 5.3, null], "900 K": [0.053, 0.53, 5.2, null]}, "c": {"300 K": [0.052, 0.52, 5.0, null], "600 K": [0.051, 0.5, 4.9, null], "900 K": [0.049, 0.49, 4.8, null]}}, "fermi_level_above_the_conduction_band_bottom_eV": {"300 K": [-0.06, 0.01, 0.15, null], "600 K": [-0.17, -0.04, 0.13, null], "900 K": [-0.3, -0.12, 0.1, null]}, "conductivity_mass_in_electron_masses": {"300 K": [0.52, 0.52, 0.54, null], "600 K": [0.53, 0.54, 0.55, null], "900 K": [0.55, 0.55, 0.56, null]}, "seebeck_mass_in_electron_masses": {"300 K": [0.51, 0.52, 0.52, null], "600 K": [0.52, 0.52, 0.52, null], "900 K": [0.52, 0.52, 0.53, null]}, "highest_power_factor_over_relaxation_time_1e10_W_per_m_K2_s": {"300 K": 3.0, "600 K": 8.3, "900 K": 15}, "doping_at_that_power_factor_per_cm3": {"300 K": 3e+19, "600 K": 9e+19, "900 K": 2e+20}, "seebeck_coefficient_at_that_power_factor_microvolt_per_K": {"300 K": -128, "600 K": -132, "900 K": -135}, "gap_of_these_bands_eV": 6.98}, "structure": {"cell": {"a": 5.542, "c": 6.933}, "sites": [["In", "2d", "1/3", "2/3", 0.3164], ["Al", "1a", 0, 0, 0], ["F", "3f", 0.5434, 0, 0.5], ["F", "6g", 0.1501, 0.3089, 0.1491]], "relaxed_in": "r²SCAN", "starting_structure": "a calculated one, made by putting other elements into a structure from the Materials Project or the Crystallography Open Database and relaxing it with the learned potential PET-OMat"}, "ground_state": {"method": "r²SCAN", "program": "dft", "energy_above_hull_meV_per_atom": 27, "magnetic_order": "none"}, "notes_on_the_results": {"notes": ["The bands are r²SCAN's, corrected by a fit to HSE06's own levels at 54 k-points. Near the edges the fit misses a point that is left out of it by about 5 meV, on average.", "The bands have a gap of 6.98 eV, against a gap of 5.53 eV in r²SCAN with spin–orbit coupling.", "Within 0.3 eV of their bottom, the conduction bands have minima at Γ (one valley).", "A null Seebeck coefficient at one doping is where the Fermi level would lie over 0.5 eV beyond the gap, which wasn't calculated."]}, "run_times": {"this_property": ["r²SCAN+SOC single point with band energies, 5 runs (12 atoms, 4×4×4 k-mesh): from 6 s (bands at 18 k-points) to 33 s (bands at 106 k-points) on 16 vCPUs, summing to 81 s.", "Gaussian-process model of a hybrid's correction to the bands, 3 runs: 1 to 3 s each on 4 vCPUs (AMD EPYC), summing to 6 s.", "HSE06+SOC single point with band energies, 2 runs (12 atoms, 18 k-points, light settings): 3.2 min (bands at 20 k-points) and 4.7 min (bands at 28 k-points) on 16 vCPUs.", "BoltzTraP2, band interpolation and Boltzmann transport (12 atoms, 34 bands, 125 irreducible k-points): 13 s on 4 vCPUs (AMD EPYC).", "BoltzTraP2, band interpolation and search for valleys (12 atoms, 34 bands, 125 irreducible k-points): 4 s on 4 vCPUs (AMD EPYC).", "Together these used 2.5 vCPU-hours."]}}